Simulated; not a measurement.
{"formula": "Sc5Ru3", "space_group": "P4/mmm", "property": "plasma frequency and Fermi velocity", "method": {"name": "r²SCAN", "program": "The DFT code and BoltzTraP2 26.3.1", "known_error": "In our tests on 28 metals, its plasma frequencies missed the measured ones by 13% in the median and were mostly too high, most of all in the magnets Fe and FeSn, at 1.7 and 2.6 times the measured."}, "notes": ["BoltzTraP2 interpolated the bands from 144 irreducible k-points. The sums over the Fermi surface are at 300 K, without spin–orbit coupling. The plasma frequency is Drude's, unscreened. All electrons are taken to have one mean free path λ, which isn't calculated. Correlations that make electrons heavier are left out."], "structure": {"cell": {"a": 3.236, "c": 14.445}, "sites": [["Sc", "1a", 0, 0, 0], ["Sc", "2g", 0, 0, 0.2124], ["Sc", "2h", 0.5, 0.5, 0.3951], ["Ru", "1b", 0, 0, 0.5], ["Ru", "2h", 0.5, 0.5, 0.1148]], "relaxed_in": "r²SCAN", "starting_structure": "a calculated one from the Alexandria database"}, "values": {"plasma_frequency_eV": 3.54, "rms_fermi_velocity_1e5_m_per_s": 4.39, "resistivity_times_mean_free_path_1e-16_ohm_m2": 18.5, "lowest_plasma_frequency_eV": 3.38, "highest_plasma_frequency_eV": 3.84, "resistivity_times_mean_free_path_along_best_axis_1e-16_ohm_m2": 15.8, "resistivity_times_mean_free_path_along_worst_axis_1e-16_ohm_m2": 20.3}, "ground_state": {"method": "r²SCAN", "program": "dft", "energy_above_hull_meV_per_atom": 1, "magnetic_order": "none"}, "notes_on_the_results": {"notes": ["The plasma frequency is 3.38 eV in the ab plane and 3.84 along c, with a root mean square of 3.54. On their own k-mesh, these sums have 0.47 states per eV and atom at the Fermi level.", "The resistivity times λ is 20.3 × 10⁻¹⁶ Ω m² in the ab plane and 15.8 along c, with a harmonic mean of 18.5."]}, "run_times": {"this_property": ["r²SCAN single point with band energies, 2 runs (8 atoms, 288 k-points): 15 s (bands at 144 k-points) and 17 s (bands at 63 k-points) on 4 vCPUs (AMD EPYC).", "r²SCAN single point with band energies (8 atoms, 288 k-points, bands at 320 k-points): 13 s on 16 vCPUs (AMD EPYC).", "BoltzTraP2, band interpolation and Boltzmann transport, 2 runs (8 atoms, 8 bands): 5 s (63 irreducible k-points) and 5 s (144 irreducible k-points) on 4 vCPUs (AMD EPYC).", "Together these used 6.3 vCPU-minutes."]}}